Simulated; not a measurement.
{"formula": "Mg2NiH4", "space_group": "C2/c", "property": "electric field gradients and quadrupole couplings", "method": {"name": "r²SCAN", "program": "our DFT code", "known_error": "In our tests on 74 crystals, 83 quadrupole couplings of various elements lay typically 10% from the measured ones, and within 25% four times in five, though small ones can be far off."}, "notes": ["The gradients are for atoms at rest. Vzz is the tensor's principal value of largest size. A coupling is the size of eQVzz/h, for the isotope's tabulated quadrupole moment Q (Stone, IAEA, INDC(NDS)-0833, 2021). A site's number counts its element's sites in the structure's order.", "The gradient at Ni is less sure than the known error says. In our repeats of gradients over 0.3 × 10²¹ V/m² that passed our other checks, our DFT code's and VASP's sizes differed by over a quarter at 17 of 48 sites of Ni and 12 of 44 of Ir, against 4% of all others.", "Our tests had no ²H.", "The remaining notes are on the crystal's structure and ground state.", "The gap in r²SCAN is typically 20 to 30% too narrow, by our tests."], "caution": "Some of these results are doubtful; see the notes after them.", "values": {"sites": {"Mg1": {"Vzz_1e21_V_per_m2": 0.37, "asymmetry": 0.97, "isotope": "25Mg", "quadrupole_coupling_size_MHz": 1.78, "highest_NQR_line_MHz": 0.473}, "Mg2": {"Vzz_1e21_V_per_m2": 1.19, "asymmetry": 0.04, "Vzz_axis": "at 62° to the line to its nearest atom, an H", "isotope": "25Mg", "quadrupole_coupling_size_MHz": 5.73, "highest_NQR_line_MHz": 1.72}, "Mg3": {"Vzz_1e21_V_per_m2": 1.61, "asymmetry": 0.89, "Vzz_axis": "at 79° to the line to its nearest atom, an H", "isotope": "25Mg", "quadrupole_coupling_size_MHz": 7.74, "highest_NQR_line_MHz": 2.08}, "Ni": {"Vzz_1e21_V_per_m2": -0.73, "asymmetry": 0.5, "isotope": "61Ni", "quadrupole_coupling_size_MHz": 2.86, "highest_NQR_line_MHz": 1.49}, "H1": {"Vzz_1e21_V_per_m2": 0.88, "asymmetry": 0.1, "isotope": "2H", "quadrupole_coupling_size_MHz": 0.061, "highest_NQR_line_MHz": 0.047}, "H2": {"Vzz_1e21_V_per_m2": 0.82, "asymmetry": 0.29, "isotope": "2H", "quadrupole_coupling_size_MHz": 0.057, "highest_NQR_line_MHz": 0.047}, "H3": {"Vzz_1e21_V_per_m2": 0.79, "asymmetry": 0.32, "isotope": "2H", "quadrupole_coupling_size_MHz": 0.054, "highest_NQR_line_MHz": 0.045}, "H4": {"Vzz_1e21_V_per_m2": 1.01, "asymmetry": 0.23, "isotope": "2H", "quadrupole_coupling_size_MHz": 0.07, "highest_NQR_line_MHz": 0.056}}}, "structure": {"cell": {"a": 14.259, "b": 6.349, "c": 6.426, "beta": 113.52}, "sites": [["Mg", "4e", 0, 0.025, 0.25], ["Mg", "4e", 0, 0.5275, 0.25], ["Mg", "8f", 0.236, 0.0129, 0.9207], ["Ni", "8f", 0.1202, 0.2301, 0.0822], ["H", "8f", 0.0116, 0.2921, 0.0554], ["H", "8f", 0.1235, 0.0106, 0.5771], ["H", "8f", 0.1385, 0.3146, 0.8776], ["H", "8f", 0.2093, 0.3059, 0.3025]], "relaxed_in": "r²SCAN", "starting_structure": "a calculated one from the Materials Project"}, "ground_state": {"method": "r²SCAN", "program": "our DFT code", "energy_above_hull_meV_per_atom": 0, "magnetic_order": "none"}, "notes_on_the_results": {"notes": ["Where the asymmetry is near 1, Vzz's sign and axis say little."]}, "run_times": {"this_property": ["Our DFT code, r²SCAN single point with electric field gradients (28 atoms, 147 k-points): 9 s on 16 vCPUs (AMD EPYC)."]}}